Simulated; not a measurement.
{"formula": "MgCN2", "space_group": "P6_3/mmc", "property": "band gap", "method": {"name": "HSE06, without phonons or spin–orbit coupling, but for the values that name the coupling", "program": "dft"}, "values": {"band_gap_eV": 4.97, "gap_type": "indirect", "valence_top_at": "Γ", "conduction_bottom_at": "M", "least_direct_gap_eV": 5.39, "least_direct_gap_at": "M", "band_gap_with_spin_orbit_eV": 4.96}, "structure": {"cell": {"a": 3.263, "c": 9.421}, "sites": [["Mg", "2a", 0, 0, 0], ["C", "2c", "1/3", "2/3", 0.25], ["N", "4f", "1/3", "2/3", 0.1202]], "relaxed_in": "r²SCAN", "starting_structure": "a calculated one from the Alexandria database"}, "ground_state": {"method": "r²SCAN", "program": "dft", "energy_above_hull_meV_per_atom": 0, "band_gap_eV": 4.18, "magnetic_order": "none"}, "notes_on_the_results": {"notes": ["The gap with spin–orbit coupling is HSE06's, less the 0.01 eV that the coupling takes from the gap in r²SCAN on this structure."], "on_the_method": {"known_error": "In our tests on crystals other than halides to which it gave 4 to 6 eV, HSE06 missed 14 measured band gaps by 0.4 eV on average, nearly always too narrow, and 28 edges of absorption by as much, either way."}}, "run_times": {"this_property": ["HSE06 single point (8 atoms, 72 k-points): 6 s on 16 vCPUs (AMD EPYC).", "r²SCAN+SOC single point with band energies (8 atoms, 147 k-points, with a search for the band edges over many further k-points): 4 s on 16 vCPUs (AMD EPYC).", "Together these used 2.7 vCPU-minutes.", "Of these, the runs added for a study of the band edges with spin–orbit coupling (methods run: r²SCAN+SOC) used 64 vCPU-seconds.", "A calculation may also rest on runs that weren't added for it."]}}